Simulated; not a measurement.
{"formula": "Sr2BiPtO6", "space_group": "C2/m", "property": "Bader charges", "method": {"name": "r²SCAN, with Bader's analysis of the density", "program": "our DFT code", "known_error": "In our tests on over 100 crystals, our DFT code's and VASP's mean charges of an element differed by 0.01 e in the median, and by about 0.3 e at most, in perchlorates, where our DFT code's match a calculation with all the electrons."}, "notes": ["Sites are numbered by element in the order of the structure's list, and are given only where an element's atoms differ by 0.05 e or more.", "A Bader charge is not an oxidation state: in a salt it's usually smaller, and in an alloy it also counts how the atoms share the space.", "Our own script averages the atoms' charges, and gives any maximum of the density on a bond between two like atoms of a non-metal or metalloid to those atoms.", "The values leave out spin–orbit coupling.", "The remaining notes are on the crystal's structure and ground state.", "With spin–orbit coupling a gap in r²SCAN is usually too narrow, so it needn't be nearer the real one than the gap without.", "The magnetic orders were compared without spin–orbit coupling, which is strong on Pt, and can change which is lowest.", "r²SCAN can choose the wrong magnetic order, or give one to a crystal that really has none."], "caution": "The crystal's structure or ground state is in some doubt; see the notes after the results.", "structure": {"cell": {"a": 11.407, "b": 5.572, "c": 5.001, "beta": 109.95}, "sites": [["Sr", "4i", 0.2662, 0, 0.7908], ["Bi", "2a", 0, 0, 0], ["Pt", "2d", 0, 0.5, 0.5], ["O", "4i", 0.1816, 0, 0.2711], ["O", "8j", 0.0794, 0.2601, 0.7868]], "relaxed_in": "r²SCAN", "starting_structure": "a calculated one from the Alexandria database"}, "values": {"mean_charges_e": {"Sr": 1.63, "Bi": 2.48, "Pt": 1.16, "O": -1.15}, "charges_of_unlike_sites_e": {"O1": -1.23, "O2": -1.11}, "mean_basin_volumes_Å3": {"Sr": 16.7, "Bi": 13.5, "Pt": 19.0, "O": 13.9}}, "ground_state": {"method": "r²SCAN", "program": "our DFT code", "energy_above_hull_meV_per_atom": 61, "magnetic_order": "antiferromagnetic"}, "notes_on_the_results": {"notes": ["The remaining notes are on the crystal's structure and ground state.", "Without a U, the gap in r²SCAN of a compound with moments on an open d shell can be several times too narrow."]}, "run_times": {"this_property": ["Our DFT code, r²SCAN single point with Bader charges (20 atoms, 140 k-points, spin-polarised): 42 s on 16 vCPUs (AMD EPYC)."]}}